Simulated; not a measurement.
{"reaction": "[Ce(C₅H₇O₂)(H₂O)₆]²⁺ + C₅H₇O₂⁻ ⇌ [Ce(C₅H₇O₂)₂(H₂O)₄]⁺ + 2 H₂O", "what": "Binding of C₅H₇O₂⁻, to give Ce(III) with 2 × acetylacetonate, at a net charge of +1", "ligand": {"name": "acetylacetonate", "as_a_neutral_molecule": "C₅H₈O₂", "SMILES_without_its_movable_protons,_and_with_its_donors_numbered": "CC(=[O:1])[CH-:3]C(C)=[O:2]"}, "about": "An equilibrium in water at 25 °C and infinite dilution, of the sort that decides what wet etches, cleans and polishes dissolve and keep in solution. A complex here has one central atom, and is given in its lowest form found, with whatever number of bound waters that has. Ions and ligands are crossed to fill series, so many of these species would really precipitate, polymerise or react further, or form too slowly to be seen, and none of that is considered.", "series": ["Binding of C₅H₇O₂⁻, to give M(III) with 2 × acetylacetonate, at a net charge of +1", "Binding of L, with a charge of −1, to give Ce(III) with 2 × L, at a net charge of +1", "Binding of C₅H₇O₂⁻, to give Ce(III) with n × acetylacetonate, at a net charge of +3 − n"], "method": {"solvent": "There are two models of the water, both inside a continuum. The fuller one gives each solute 12 explicit outer waters, beyond any that are bound to its centre. The other has no outer waters. The continuum has no hydrogen bonds, and hydrates small or highly charged ions too weakly, so without outer waters a reaction that neutralises charge is often too favourable by many powers of ten.", "structures": "The learned potential OrbMol-v2, with a cheap continuum and corrections from DFT, searched the number of bound waters, the donors, the protons' places, the shape and the conformation. The lowest forms were then relaxed in B3LYP-D4 by PySCF, in C-PCM water with SMD's radii, with def2-SVP on H to F, def2-TZVP on heavier atoms (less the main groups' f functions), and diffuse functions on N, chalcogens and halogens. They were ranked by their free energy in ωB97M-V, the main method, less 8 kJ/mol for each bound water, which is our estimate of its gain from outer waters. The lowest was given outer waters, as were any close second and any likely form with one or two more bound waters, which may last only among outer ones. The lowest of those was then taken, by that method and the potential's vibrations, or by DFT's own where those were in doubt. It's used in every method. The model with no outer waters uses the form from which that cluster was begun, which needn't be its own lowest. Except under its clusters, a species is described below as it is with no outer waters.", "outer_waters": "The learned potential searched about 250 arrangements of the outer waters on that form, and B3LYP-D4 relaxed the whole of the likeliest cluster in which the solute keeps its protons and ligands. Its vibrations are from one-sided differences of DFT's forces, less the potential's estimate of their anharmonic error. A solute X has the chemical potential of X(H₂O)₁₂, less that of (H₂O)₁₂ at a twelfth of the liquid's concentration. One minimum so stands for the liquid's many arrangements. Bound waters may come off as it relaxes, which leaves more than 12 outer ones, and those further ones are subtracted at water's own chemical potential. The solute's conformation isn't searched again among the waters, so it may keep an inner hydrogen bond that they would really open. A free ligand, or an ion with only water's ligands, usually has the mean of two or three independent searches. Any CCSD(T) value with outer waters is ωB97M-V's, plus what CCSD(T) changes in the reaction without them, in which each proton is for this counted as H₃O⁺ less H₂O. There is none if a species has another form among the waters.", "free_energies": "All methods share the terms for nuclear motion: a rigid rotor with B3LYP-D4's unscaled harmonic vibrations, from differences of its forces, with Grimme's free-rotor entropy for modes under about 100 cm⁻¹. Small imaginary wavenumbers, which waters' nearly free turns often give, count as real. The terms include the spin's multiplicity and the symmetry number, which for a complex and its clusters is that of its donors on the nearest ideal polyhedron, halved if it's chiral and its ligand isn't. A linear complex has the whole molecule's, if that is larger. Other forms, conformers and orbital degeneracy aren't counted. Solutes are at 1 mol/L, and water is the pure liquid.", "stand_ins": "So it searched again, with a closed-shell element standing in for the centre, for the forms and outer waters of [Ce(C₅H₇O₂)(H₂O)₇]²⁺, and for the forms and outer waters of [Ce(C₅H₇O₂)₂(H₂O)₄]⁺. DFT relaxed both results with the real element, and the second was taken if it was clearly lower or a new form.", "energies": "Final energies are single points by PySCF, in the def2-TZVPD basis with density fitting, in SMD's continuum of water at 25 °C, with SMD18's radii for Br and I and at least 2 Å for each metal. Elements past Kr have def2's scalar-relativistic core potentials, and there is no other relativity, no spin–orbit coupling and no counterpoise correction. The second continuum is C-PCM, with 1.2 times the van der Waals radii (1.32 Å for H, and at least 2.4 Å for metals) and no surface tensions. The values in a vacuum are on the same structures. There most ions with two or more negative charges don't bind their last electrons, which only the basis holds in. Ce has def2-TZVP, with no diffuse functions. Open shells are unrestricted. Several fillings of the centre's open shell were tried where its levels lie close. ", "water": "With outer waters, a water molecule's chemical potential is the step from (H₂O)₁₂ to (H₂O)₁₃, by the means of about 16 searches of each. Without them, it's that of one molecule in the continuum, at 55.34 mol/L.", "properties": "Charges, spins and Wiberg's bond orders are of ωB97M-V's orbitals in SMD, in intrinsic atomic orbitals that are built on the free atoms' Hartree–Fock orbitals. The frontier levels are that calculation's too, where the lowest empty one is often a diffuse state, and the dipole is about the centre of mass.", "tests": "Of 464 species that were searched again with twice the starts, 13 came out over 14 kJ/mol lower with outer waters, which is 2.5 powers of ten in a constant, and 13 as much higher. The largest fall was 25 kJ/mol. Of 925 searches of outer waters on ions that had several, 1 ended over 25 kJ/mol above their middle one, or the lower of two. Such a stray is left out, but wouldn't be noticed in a complex with a ligand, which nearly always has only one. In 189 reactions with no outer waters, ωB97M-V/def2-QZVPPD was 2.9 kJ/mol from the main method on average (4.2% of their free energies' mean size). In 189 reactions with no outer waters, ωB97M-V by Psi4 was 0.9 kJ/mol from the main method on average (1.3% of their free energies' mean size).", "runs": "The runs below include those on rival forms, whose warnings needn't apply to the forms that are used."}, "results": [{"model": "with 12 outer waters", "equation": "[Ce(C₅H₇O₂)(H₂O)₆]²⁺ + C₅H₇O₂⁻ ⇌ [Ce(C₅H₇O₂)₂(H₂O)₄]⁺ + 2 H₂O", "known_error": "Against 553 binding constants that were measured, or follow from measured constants, ωB97M-V's values with 12 outer waters were 2.5 powers of ten off on average (50% of their mean size), with a mean error of +1.8. The other methods' average misses were: PBE0-D3(BJ) 3.3, r²SCAN-D4 2.9, CCSD(T) 2.5 (on 131). Between like-charged cases that differ only in the ion or the ligand, the 2741 changes were off by 67% of their measured mean size, and 92% of the 1754 of a power of ten or more had the right sign. Within one oxidation state, the 2708 changes were off by 67% of their measured mean size, and 92% of the 1736 of a power of ten or more had the right sign. The check of ωB97M-V, whose marks were 2 powers of ten, 50% and 85%, was missed. For the 172 with a ligand that we class, like this one, as binding by two donors, the mean error was +2.3, with a standard deviation of 1.8. For the 137 with this case's charges, the mean error was +1.3, with a standard deviation of 2.0. For the 12 with this ion, the mean error was +1.8, with a standard deviation of 2.0. For the 27 with this ligand, the mean error was +2.8, with a standard deviation of 1.5.", "scatter": "Independent searches of one solute's outer waters scatter by about 6 kJ/mol, which here is a standard deviation of about 1.5 in the value.", "log₁₀ K of binding": {"ωB97M-V": 9.0, "PBE0-D3(BJ)": 9.7, "r²SCAN-D4": 8.9}, "agreement": "The 3 methods agree in sign, and span 0.8, or 9% of ωB97M-V's value. They share the structures and the model of the water, whose errors aren't in that spread."}, {"model": "with no outer waters", "equation": "[Ce(C₅H₇O₂)(H₂O)₇]²⁺ + C₅H₇O₂⁻ ⇌ [Ce(C₅H₇O₂)₂(H₂O)₄]⁺ + 3 H₂O", "known_error": "Against 553 binding constants that were measured, or follow from measured constants, ωB97M-V's values with no outer waters were 9.3 powers of ten off on average (185% of their mean size), with a mean error of +9.3. The other methods' average misses were: PBE0-D3(BJ) 10.0, r²SCAN-D4 10.1, LC-ωPBE-D3(BJ) 10.4, CCSD(T) 9.1 (on 188). Between like-charged cases that differ only in the ion or the ligand, the 2741 changes were off by 121% of their measured mean size, and 93% of the 1754 of a power of ten or more had the right sign. Within one oxidation state, the 2708 changes were off by 120% of their measured mean size, and 93% of the 1736 of a power of ten or more had the right sign. The check of ωB97M-V, whose marks were 2 powers of ten, 50% and 85%, was missed. For the 172 with a ligand that we class, like this one, as binding by two donors, the mean error was +9.8, with a standard deviation of 4.6. For the 137 with this case's charges, the mean error was +7.7, with a standard deviation of 4.2. For the 12 with this ion, the mean error was +8.8, with a standard deviation of 4.4. For the 27 with this ligand, the mean error was +10.1, with a standard deviation of 3.0.", "log₁₀ K of binding": {"ωB97M-V": 11.1, "PBE0-D3(BJ)": 11.5, "r²SCAN-D4": 10.8, "LC-ωPBE-D3(BJ)": 12.5}, "agreement": "The 4 methods agree in sign, and span 1.7, or 15% of ωB97M-V's value. They share the structures and the model of the water, whose errors aren't in that spread.", "in_another_continuum": {"ωB97M-V in C-PCM": 14.3}}], "free_energy's_parts_kJ_per_mol": {"ωB97M-V energy in a vacuum": -678.0, "ωB97M-V SMD solvation": 641.3, "B3LYP-D4 nuclear motion, with spin and symmetry": -26.7, "total with no outer waters": -63.4, "ωB97M-V change to the model with outer waters": 11.8, "total with 12 outer waters": -51.7}, "species": [{"species": "[Ce(C₅H₇O₂)(H₂O)₇]²⁺", "spin": "doublet", "spins_tried": ["doublet"], "ωB97M-V_⟨S²⟩": 0.75, "coordination_number": 9, "shape": "tricapped trigonal prismatic", "bonds_to_the_centre": [{"donor": "carbonyl O of C₅H₇O₂", "B3LYP-D4_lengths_Å": [2.409, 2.445], "ωB97M-V_bond_orders": [0.46, 0.42]}, {"donor": "H₂O", "B3LYP-D4_lengths_Å": [2.615, 2.624, 2.63, 2.635, 2.64, 2.651, 2.657], "ωB97M-V_bond_orders": [0.28, 0.27, 0.27, 0.27, 0.27, 0.26, 0.26]}], "ωB97M-V_charges_e": {"Ce": 1.41, "C₅H₇O₂": -0.45, "H₂O, on average": 0.15}, "ωB97M-V_spin_on_the_centre": 1.01, "most_positive_proton": {"on": "O", "ωB97M-V_charge_e": 0.425, "B3LYP-D4_bond_length_Å": 0.97}, "ωB97M-V_levels_eV": {"highest filled": -8.784, "lowest empty": 0.272}, "ωB97M-V_dipole_D": 8.72, "ωB97M-V_SMD_solvation_energy_kJ_per_mol": -821.4, "B3LYP-D4_zero_point_energy_kJ_per_mol": 724.3, "symmetry_number": 0.5, "searched": {"relaxations by the learned potential": 1200, "constitutions ranked by DFT": 148, "forms that DFT began to relax": 25}, "other_forms": [{"form": "[Ce(C₅H₇O₂)(H₂O)₆]²⁺", "spin": "doublet", "shape": "square antiprismatic", "donors": {"carbonyl O of C₅H₇O₂": 2, "H₂O": 6}, "free_energy_above_it_with_no_outer_waters_kJ_per_mol": {"ωB97M-V": 5.9, "PBE0-D3(BJ)": 1.0, "r²SCAN-D4": 7.0, "LC-ωPBE-D3(BJ)": -0.6}}, {"form": "[Ce(C₅H₇O₂)(H₂O)₈]²⁺", "spin": "doublet", "shape": "bicapped square antiprismatic", "donors": {"carbonyl O of C₅H₇O₂": 2, "H₂O": 8}, "free_energy_above_it_with_no_outer_waters_kJ_per_mol": {"ωB97M-V": 29.2, "PBE0-D3(BJ)": 32.0, "r²SCAN-D4": 27.5, "LC-ωPBE-D3(BJ)": 36.0}}], "its_clusters_with_outer_waters": [{"its_form_in_this_cluster": {"form": "[Ce(C₅H₇O₂)(H₂O)₆]²⁺", "spin": "doublet", "shape": "dodecahedral", "donors": {"carbonyl O of C₅H₇O₂": 2, "H₂O": 6}}, "hydrogen_bonds_given_to_the_outer_waters": 11, "hydrogen_bonds_taken_from_them": 5, "ωB97M-V_charge_on_them_e": 0.39, "B3LYP-D4_bonds_to_the_centre_Å": {"carbonyl O of C₅H₇O₂": [2.441, 2.463], "H₂O": [2.567, 2.568, 2.589, 2.612, 2.641, 2.646]}, "ωB97M-V_chemical_potential_less_that_with_no_outer_waters_kJ_per_mol": 7.7}]}, {"species": "C₅H₇O₂⁻", "spin": "singlet", "ωB97M-V_most_negative_donor's_charge_e": -0.73, "ωB97M-V_levels_eV": {"highest filled": -7.917, "lowest empty": 1.159}, "ωB97M-V_dipole_D": 3.38, "ωB97M-V_SMD_solvation_energy_kJ_per_mol": -252.1, "B3LYP-D4_zero_point_energy_kJ_per_mol": 285.4, "symmetry_number": 1, "searched": {"relaxations by the learned potential": 176, "constitutions ranked by DFT": 1, "forms that DFT began to relax": 3}, "its_clusters_with_outer_waters": [{"hydrogen_bonds_given_to_the_outer_waters": 0, "hydrogen_bonds_taken_from_them": 6, "ωB97M-V_charge_on_them_e": -0.41, "ωB97M-V_chemical_potential_less_that_with_no_outer_waters_kJ_per_mol": -14.3}, {"hydrogen_bonds_given_to_the_outer_waters": 0, "hydrogen_bonds_taken_from_them": 5, "ωB97M-V_charge_on_them_e": -0.37, "ωB97M-V_chemical_potential_less_that_with_no_outer_waters_kJ_per_mol": -11.1}, {"hydrogen_bonds_given_to_the_outer_waters": 0, "hydrogen_bonds_taken_from_them": 5, "ωB97M-V_charge_on_them_e": -0.37, "ωB97M-V_chemical_potential_less_that_with_no_outer_waters_kJ_per_mol": -7.1}]}, {"species": "[Ce(C₅H₇O₂)₂(H₂O)₄]⁺", "spin": "doublet", "spins_tried": ["doublet"], "ωB97M-V_⟨S²⟩": 0.751, "coordination_number": 8, "shape": "square antiprismatic", "bonds_to_the_centre": [{"donor": "carbonyl O of C₅H₇O₂", "B3LYP-D4_lengths_Å": [2.412, 2.421, 2.445, 2.445], "ωB97M-V_bond_orders": [0.45, 0.45, 0.42, 0.42]}, {"donor": "H₂O", "B3LYP-D4_lengths_Å": [2.641, 2.641, 2.642, 2.657], "ωB97M-V_bond_orders": [0.26, 0.26, 0.26, 0.25]}], "ωB97M-V_charges_e": {"Ce": 1.38, "C₅H₇O₂, on average": -0.48, "H₂O, on average": 0.14}, "ωB97M-V_spin_on_the_centre": 1.01, "most_positive_proton": {"on": "O", "ωB97M-V_charge_e": 0.426, "B3LYP-D4_bond_length_Å": 0.97}, "ωB97M-V_levels_eV": {"highest filled": -8.412, "lowest empty": 0.363}, "ωB97M-V_dipole_D": 13.16, "ωB97M-V_SMD_solvation_energy_kJ_per_mol": -339.8, "B3LYP-D4_zero_point_energy_kJ_per_mol": 826.4, "symmetry_number": 1.0, "searched": {"relaxations by the learned potential": 308, "constitutions ranked by DFT": 40, "forms that DFT began to relax": 12}, "other_forms": [{"form": "[Ce(C₅H₇O₂)₂(H₂O)₅]⁺", "spin": "doublet", "shape": "capped square antiprismatic", "donors": {"carbonyl O of C₅H₇O₂": 4, "H₂O": 5}, "free_energy_above_it_with_no_outer_waters_kJ_per_mol": {"ωB97M-V": 5.1, "PBE0-D3(BJ)": 7.6, "r²SCAN-D4": 0.7, "LC-ωPBE-D3(BJ)": 11.8}}, {"form": "[Ce(C₅H₇O₂)₂(H₂O)₃]⁺", "spin": "doublet", "shape": "capped octahedral", "donors": {"carbonyl O of C₅H₇O₂": 4, "H₂O": 3}, "free_energy_above_it_with_no_outer_waters_kJ_per_mol": {"ωB97M-V": 8.2, "PBE0-D3(BJ)": 0.4, "r²SCAN-D4": 5.5, "LC-ωPBE-D3(BJ)": 2.1}}], "B3LYP-D4_harmonic_wavenumbers_cm⁻¹": "26 30 40 42 46 48 59 63 76 83 86 89 92 94 102 103 106 110 117 121 127 138 146 168 169 173 179 187 192 208 212 218 221 224 233 240 277 292 298 360 366 375 377 386 397 410 411 530 532 575 576 653 655 676 676 803 804 949 950 953 954 1023 1023 1024 1024 1033 1034 1035 1036 1210 1212 1282 1284 1353 1353 1356 1357 1377 1380 1423 1423 1424 1424 1431 1431 1442 1444 1547 1547 1564 1567 1570 1574 1591 1601 3030 3030 3030 3030 3105 3105 3106 3106 3151 3151 3151 3151 3213 3214 3753 3757 3761 3761 3833 3836 3840 3841", "B3LYP-D4_atoms_Å": "Ce 0.000 0.000 0.000; C -1.679 1.989 -3.929; C -0.749 1.091 -3.152; O -1.146 0.732 -1.993; C 0.474 0.695 -3.730; C 1.395 -0.197 -3.142; C 2.609 -0.626 -3.930; O 1.275 -0.686 -1.970; H -1.820 2.925 -3.364; H -1.302 2.224 -4.933; H -2.667 1.508 -4.012; H 0.692 1.052 -4.736; H 2.644 -0.181 -4.932; H 2.614 -1.725 -4.018; H 3.518 -0.344 -3.373; C 1.880 4.004 -1.596; C 0.899 3.195 -0.785; O 1.262 2.012 -0.470; C -0.335 3.772 -0.422; C -1.322 3.151 0.372; C -2.537 3.943 0.788; O -1.262 1.943 0.780; H 2.852 4.031 -1.078; H 1.534 5.029 -1.782; H 2.041 3.495 -2.561; H -0.513 4.803 -0.727; H -3.443 3.429 0.428; H -2.594 3.966 1.889; H -2.525 4.971 0.405; O -0.022 -2.656 0.094; O 2.413 -0.684 0.833; O -2.452 -0.922 0.333; O 0.032 -0.123 2.638; H 0.267 -0.974 3.042; H 3.005 -0.744 0.066; H -2.546 -1.612 1.009; H 0.866 -3.047 0.130; H 2.838 -0.046 1.428; H -0.786 0.152 3.080; H -0.495 -3.039 0.849; H -3.065 -0.220 0.604", "forms_compared_with_outer_waters": {"about": "Each is from its own search, and as DFT left it. Their free energies are by ωB97M-V and the learned potential's vibrations, and are unsure by about 10 kJ/mol. ", "forms": [{"form": "[Ce(C₅H₇O₂)₂(H₂O)₄]⁺", "spin": "doublet", "shape": "square antiprismatic", "donors": {"carbonyl O of C₅H₇O₂": 4, "H₂O": 4}, "free_energy_kJ_per_mol": 0}, {"form": "[Ce(C₅H₇O₂)₂(H₂O)₅]⁺", "spin": "doublet", "shape": "capped square antiprismatic", "donors": {"carbonyl O of C₅H₇O₂": 4, "H₂O": 5}, "free_energy_kJ_per_mol": 20}]}, "its_clusters_with_outer_waters": [{"hydrogen_bonds_given_to_the_outer_waters": 8, "hydrogen_bonds_taken_from_them": 6, "ωB97M-V_charge_on_them_e": 0.08, "B3LYP-D4_bonds_to_the_centre_Å": {"carbonyl O of C₅H₇O₂": [2.465, 2.478, 2.481, 2.505], "H₂O": [2.556, 2.587, 2.595, 2.63]}, "ωB97M-V_chemical_potential_less_that_with_no_outer_waters_kJ_per_mol": -18.5}], "the_first_cluster's_B3LYP-D4_atoms_Å": "Ce 0.000 0.000 0.000; C -1.515 2.264 -3.918; C -0.571 1.399 -3.125; O -1.052 0.824 -2.091; C 0.763 1.260 -3.559; C 1.725 0.413 -2.980; C 3.095 0.322 -3.599; O 1.515 -0.302 -1.938; H -1.939 3.035 -3.254; H -1.027 2.747 -4.774; H -2.356 1.649 -4.279; H 1.057 1.811 -4.451; H 3.180 0.912 -4.520; H 3.336 -0.732 -3.812; H 3.840 0.680 -2.869; C 1.887 4.150 -1.266; C 0.841 3.277 -0.620; O 1.224 2.131 -0.196; C -0.468 3.776 -0.484; C -1.521 3.129 0.191; C -2.810 3.872 0.428; O -1.456 1.935 0.642; H 2.599 4.495 -0.498; H 1.448 5.028 -1.758; H 2.457 3.558 -1.999; H -0.659 4.780 -0.860; H -3.649 3.284 0.023; H -2.977 3.966 1.514; H -2.810 4.872 -0.024; O 0.082 -2.582 -0.244; O 2.100 -0.762 1.388; O -2.315 -1.073 -0.148; O -0.677 -0.309 2.477; H -0.605 -1.211 2.875; H 2.762 -1.000 0.693; H -2.571 -1.762 0.494; H 0.892 -3.135 -0.174; H 2.545 -0.121 1.994; H -1.611 -0.014 2.603; H -0.590 -2.993 0.344; H -3.088 -0.538 -0.424; O 3.874 2.177 0.641; H 2.972 2.100 0.250; H 4.430 1.507 0.179; O -0.390 -2.745 3.715; H -0.215 -2.295 4.577; H 0.504 -3.006 3.387; O 0.888 0.976 4.355; H 0.323 0.611 3.635; H 1.778 1.050 3.948; O 3.535 -1.636 -0.770; H 2.807 -1.226 -1.306; H 3.275 -2.568 -0.611; O 2.110 -3.184 2.639; H 2.835 -3.227 3.282; H 2.140 -2.266 2.263; O 5.492 0.237 -0.490; H 5.811 0.463 -1.377; H 4.868 -0.514 -0.627; O -3.155 0.849 2.421; H -3.321 1.472 3.143; H -2.660 1.369 1.736; O 2.431 -4.037 0.066; H 2.508 -4.983 -0.128; H 2.421 -3.947 1.049; O 3.347 1.066 3.006; H 4.164 0.729 3.405; H 3.624 1.564 2.185; O -1.998 -3.288 1.513; H -2.431 -4.154 1.547; H -1.572 -3.165 2.390; O -3.734 0.845 -1.505; H -2.793 0.923 -1.802; H -4.215 0.517 -2.280; O 0.393 -1.256 5.901; H 0.619 -0.420 5.421; H -0.263 -0.997 6.566"}], "run_times": ["a search by a learned potential (OrbMol-v2, with a cheap continuum), with single points by B3LYP-D4 in C-PCM water in PySCF (39 atoms): 1,087 s on 16 vCPUs (Intel Xeon).", "relaxation of the likeliest forms by B3LYP-D4 in C-PCM water, in PySCF, 5 runs (24 to 39 atoms): 860 to 4,621 s each on 16 vCPUs (AMD EPYC, Intel Xeon).", "a search by a learned potential (OrbMol-v2, with a cheap continuum), with single points and forces by B3LYP-D4 in C-PCM water in PySCF, 3 runs (39 to 50 atoms): 3,140 to 4,760 s each on 16 vCPUs (AMD EPYC, Intel Xeon).", "a search by a learned potential (OrbMol-v2, with a cheap continuum and a closed-shell stand-in for the centre), with single points by B3LYP-D4 in C-PCM water in PySCF (39 atoms): 2,221 s on 16 vCPUs (AMD EPYC).", "a search by a learned potential (OrbMol-v2, with a cheap continuum and a closed-shell stand-in for the centre), with single points and forces by B3LYP-D4 in C-PCM water in PySCF, 2 runs (39 atoms): 3,636 to 3,978 s each on 16 vCPUs (AMD EPYC, Intel Xeon).", "a search by a learned potential (OrbMol-v2, with a cheap continuum), with single points by B3LYP-D4 in C-PCM water in PySCF, 2 runs (3 to 14 atoms): 18 to 142 s each on 8 vCPUs (AMD EPYC).", "relaxation of the likeliest forms by B3LYP-D4 in C-PCM water, in PySCF, 2 runs (3 to 14 atoms): 17 to 129 s each on 4 vCPUs (AMD EPYC).", "vibrations by B3LYP-D4 in C-PCM water, in PySCF, 2 runs (3 to 14 atoms): 5 to 218 s each on 4 vCPUs (AMD EPYC).", "def2-TZVPD single points in PySCF, in four functionals in SMD water, and in ωB97M-V also in C-PCM and a vacuum, 4 runs (3 to 24 atoms): 11 to 1,716 s each on 4 vCPUs (AMD EPYC).", "def2-TZVPD single points in PySCF, in four functionals in SMD water, and in ωB97M-V also in C-PCM and a vacuum, 6 runs (27 to 36 atoms): 935 to 2,222 s each on 8 vCPUs (AMD EPYC, Intel Xeon).", "def2-TZVPD single points in PySCF, in four functionals in SMD water, and in ωB97M-V also in C-PCM and a vacuum, 6 runs (35 to 44 atoms): 1,486 to 3,809 s each on 16 vCPUs (AMD EPYC, Intel Xeon).", "vibrations by B3LYP-D4 in C-PCM water, in PySCF, 14 runs (33 to 44 atoms): 828 to 3,416 s each on 32 vCPUs (AMD EPYC, Intel Xeon).", "a search of outer waters by a learned potential (OrbMol-v2, with a cheap continuum), 6 runs (50 to 80 atoms): 949 to 2,586 s each on 32 vCPUs (AMD EPYC, Intel Xeon).", "relaxation with outer waters by B3LYP-D4 in C-PCM water, in PySCF, 6 runs (72 to 80 atoms): 2,933 to 6,052 s each on 32 vCPUs (AMD EPYC, Intel Xeon).", "a search of outer waters by a learned potential (OrbMol-v2, with a cheap continuum), with a closed-shell stand-in for the centre, 3 runs (72 to 80 atoms): 1,809 to 2,843 s each on 32 vCPUs (AMD EPYC, Intel Xeon).", "def2-TZVPD single points in PySCF, in three functionals in SMD water, 3 runs (72 to 80 atoms): 2,107 to 2,958 s each on 60 vCPUs (Intel Xeon).", "vibrations with outer waters by B3LYP-D4 in C-PCM water, in PySCF, 26 runs (50 to 77 atoms): 952 to 6,414 s each on 32 vCPUs (AMD EPYC, Intel Xeon).", "relaxation with outer waters by B3LYP-D4 in C-PCM water, in PySCF, 3 runs (50 atoms): 524 to 617 s each on 16 vCPUs (AMD EPYC).", "def2-TZVPD single points in PySCF, in three functionals in SMD water, 3 runs (50 atoms): 1,127 to 1,220 s each on 16 vCPUs (AMD EPYC).", "relaxation of the likeliest forms by B3LYP-D4 in C-PCM water, in PySCF, 2 runs (47 atoms): 5,254 to 8,318 s each on 32 vCPUs (Intel Xeon).", "a search by a learned potential, with no result as it passed its time limit: 5,404 s on 16 vCPUs (Intel Xeon).", "a search by a learned potential (OrbMol-v2, with a cheap continuum and a closed-shell stand-in for the centre), with single points and forces by B3LYP-D4 in C-PCM water in PySCF (50 atoms): 5,308 s on 32 vCPUs (AMD EPYC)."]}